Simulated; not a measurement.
{"material": "amorphous Ti₄₅Ta₃₈Ba₁₇ oxide", "nominal_atomic_percent": {"Ba": 5.63, "O": 66.89, "Ta": 12.58, "Ti": 14.9}, "how_its_cells_were_made": "The learned potential PET-MAD-S 1.6 cooled 6 melts of about 98 atoms (starting temperature 4100 to 4400 K) at 90 to 97 K/ps, with its pressure corrected to DFT's, to 45% of their starting temperature, and then to 300 K in a few ps. VASP, in r²SCAN+rVV10 without spin, then relaxed each glass's atoms and volume at 0 K. Springs kept the hot anions from pairing. So fast a quench leaves more disorder than a real glass has, and the composition may really crystallise or unmix.", "cell": "Number 1 of 6. One cell's values scatter about the glass's.", "atoms_in_the_cell": {"Ba": 6, "O": 66, "Ta": 12, "Ti": 15}, "structure": {"method": "A learned potential's quench, last relaxed in r²SCAN+rVV10 by our DFT code.", "cubic_cell_side_angstrom": 11.067, "positions_angstrom": {"Ba": [[5.92, 3.55, 1.85], [9.9, 8.17, 1.44], [3.88, 6.69, 5.91], [8.6, 10.19, 8.38], [4.31, 0.3, 6.46], [2.71, 5.97, 0.86]], "O": [[10.96, 9.46, 3.56], [5.06, 9.84, 0.07], [10.54, 6.55, 6.31], [6.49, 3.85, 9.65], [9.34, 3.05, 9.51], [4.6, 2.84, 6.03], [6.34, 9.83, 2.35], [4.19, 5.3, 8.97], [6.34, 4.65, 4.14], [5.72, 1.46, 10.83], [1.86, 1.91, 10.0], [1.7, 0.67, 7.29], [1.24, 10.44, 0.02], [6.06, 5.86, 0.31], [9.34, 7.34, 3.96], [2.4, 2.58, 3.47], [7.45, 7.15, 2.05], [3.41, 8.33, 8.0], [0.28, 4.47, 2.24], [2.09, 10.89, 4.49], [8.57, 10.92, 3.97], [3.32, 10.8, 9.53], [7.68, 1.8, 8.24], [6.98, 1.12, 2.05], [5.8, 9.98, 8.23], [7.2, 6.35, 8.38], [5.55, 7.66, 9.87], [7.94, 5.94, 5.68], [4.09, 2.33, 8.68], [5.96, 10.0, 4.86], [4.61, 0.81, 3.48], [2.63, 5.37, 3.66], [8.15, 3.2, 0.66], [3.68, 8.59, 4.31], [0.83, 0.76, 2.2], [3.33, 0.87, 0.99], [1.43, 7.67, 2.35], [9.52, 7.49, 8.98], [9.78, 5.07, 8.04], [7.52, 9.15, 0.15], [9.91, 1.14, 6.95], [9.57, 5.63, 0.2], [10.78, 0.76, 9.64], [8.18, 3.52, 6.24], [2.87, 9.91, 2.24], [8.63, 4.79, 2.78], [6.14, 7.29, 4.3], [2.44, 4.53, 6.93], [0.67, 7.32, 10.59], [10.69, 2.56, 0.56], [10.81, 9.91, 6.07], [2.97, 8.38, 10.55], [10.86, 1.36, 4.47], [0.34, 4.3, 5.3], [1.11, 6.39, 8.28], [4.74, 7.78, 1.89], [6.68, 1.83, 4.89], [1.26, 7.87, 5.2], [0.75, 4.56, 10.16], [3.79, 3.5, 0.33], [0.2, 3.2, 7.82], [8.03, 0.57, 10.56], [5.65, 4.77, 6.95], [8.81, 8.35, 6.49], [9.67, 10.92, 1.48], [0.88, 9.39, 8.62]], "Ta": [[6.18, 7.8, 0.7], [7.76, 6.22, 3.78], [10.61, 6.13, 9.72], [9.2, 2.76, 7.58], [6.75, 0.33, 3.82], [2.84, 0.79, 2.97], [1.34, 4.13, 3.71], [1.46, 0.11, 9.09], [8.68, 6.62, 7.27], [1.82, 8.82, 3.68], [6.66, 10.96, 0.6], [4.07, 3.84, 7.61]], "Ti": [[0.24, 2.9, 9.83], [0.55, 4.92, 7.02], [6.39, 3.64, 5.62], [1.88, 7.95, 9.01], [9.55, 4.15, 1.31], [5.93, 5.59, 9.51], [10.28, 0.07, 3.3], [3.04, 10.01, 0.42], [3.82, 2.02, 10.57], [4.66, 9.15, 9.21], [11.0, 0.7, 0.63], [5.35, 8.7, 3.56], [10.38, 8.13, 5.36], [7.55, 2.39, 10.06], [0.32, 0.48, 5.99]]}}, "density": {"method": "The volume that VASP's r²SCAN+rVV10 gave after the learned potential's quench.", "known_error": "It was 4% from the measured density (root mean square) in 45 oxide glasses and dense films.", "g_per_cm3": 5.84}, "thermal_conductivity": {"method": "Calculated by the harmonic theory of Allen and Feldman, in r²SCAN+rVV10 without spin, by our plane-wave PAW DFT code. That relaxed the cell's atoms again at its volume, to 0.003 eV/Å, and found its force constants by perturbation theory, at 500 eV and Γ. They were interpolated to 4×4×4 wavevectors, with the long-ranged forces of the Born charges. A mode's diffusivity sums its couplings to the others by the heat flux, and we gave that sum's delta function a Gaussian's standard deviation of 1.1 meV, which is four spacings of the lower half of the modes. The modes have Bose–Einstein statistics, and the structure is frozen at every temperature. Anharmonicity, the long free paths of sound waves, any electrons' heat and a film's interfaces are left out.", "known_error": "It usually reads low, and it failed its check on films. For about 55 bulk oxide glasses at room temperature, it gave a median 0.8 of the measured value, and 0.65 to 1.1 for eight in ten. About a quarter of those were measured as diffusivities, which we multiplied by our own heat capacities. For 19 oxide and nitride films the median was 0.8 too, but that range was 0.5 to 1.6, and it predicted the changes between one laboratory's films no better than assuming none. In–Zn and In–Ga–Zn oxides read 0.45 to 0.75, and no oxide of Hf or Zr could be checked. Other temperatures are nearly unchecked, and the cold values can be much lower still, as Si₃N₄'s was at 100 K.", "at_300_k_w_per_m_k": 0.728, "along_x_y_and_z_at_300_k_w_per_m_k": [0.744, 0.73, 0.711], "by_temperature_w_per_m_k": {"100 K": 0.363, "150 K": 0.5, "200 K": 0.602, "250 K": 0.675, "300 K": 0.728, "400 K": 0.796, "500 K": 0.835, "600 K": 0.859}}, "dielectric_response": {"method": "Perturbation theory in r²SCAN+rVV10 by our DFT code, on a shifted 2×2×2 mesh, with the ions' part from the harmonic modes at Γ. One soft mode can dominate that part in a cell.", "known_error": "These weren't themselves checked against measurements. In 356 oxide cells both constants were a median 2% above those of a method in VASP, whose static constant erred by about 25% against measured oxides. That one was 1.6 to 1.8 times too high for five of nine films with much La or Zr, and only 0.4 to 0.6 of the four highest measured constants, those of Nb₂O₅, SrTa₂O₆, LaLuO₃ and a bismuth borate.", "electronic_dielectric_constant": 4.44, "static_dielectric_constant": 21.8, "mean_born_charges_e": {"Ba": 2.9, "O": -2.46, "Ta": 5.89, "Ti": 4.97}}, "run_times": ["r²SCAN+rVV10 relaxation, perturbation theory with a field and Allen–Feldman sums in our DFT code (99 atoms): 613 s on 16 vCPUs (AMD EPYC)."]}